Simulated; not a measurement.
{"formula": "InP", "space_group": "F-43m", "property": "a dopant's or impurity's charge states, levels and formation energy", "of": {"defect": "Ce on In's site"}, "series": ["Guests on In's site in InP (F-43m)", "Ce on In's site in different crystals"], "results": {"r²SCAN+rVV10": {"method": {"name": "r²SCAN+rVV10 supercell at one k-point, searched from several starting structures in PBEsol, corrected for its size, and set against HSE06's band edges, with the energies of the states that are stable or nearly so from a larger supercell of 128 atoms at four k-points", "program": "VASP 6.6.1 for the supercells and the alignment of the band edges, and our DFT code for the host's permittivities, gap in HSE06 and competing phases, with our own scripts for the search, the relaxations and the size correction", "known_error": "Levels of a 4f shell weren't checked against measurement. In r²SCAN, Eu's lay 1.1 and 2.9 eV nearer the valence band, in two crystals, than an empirical model of spectra puts them. Formation energies were checked only for 8 interstitial 3d metals in Si, and were 0.43 eV (16%) from measured ones on average, and mostly too low.", "formation_energies": "They are VASP's, all lowered by 0.01 eV, which is our DFT code's difference from it on single points at a charge of 0, each with its own elements. That is because VASP's PAW files here are lighter."}, "values": {"host_band_gap_in_HSE06_eV": 1.42, "stable_charges": [1, 0], "transition_levels": [{"charges": "+1/0", "above_valence_band_eV": 0.26, "below_conduction_band_eV": 1.16}], "formation_energy_with_fermi_level_at_valence_band_top_eV": {"+1": 1.82, "0": 2.08, "-1": 4.38}, "formation_energy_with_fermi_level_in_mid_gap_eV": 2.08, "growth_for_these_energies": {"favours_the_defect": "most", "chemical_potentials_from_elements_at_0_K_eV": {"Ce": -2.79, "In": 0.0}, "in_equilibrium_with": ["solid CeP from the Materials Project"]}, "unpaired_electrons": {"+1": 0, "0": 1}}, "bader_charges": {"method": "Bader's partition of r²SCAN+rVV10's density in our DFT code, on VASP's structures and spins, in units of e. They are usually much smaller than formal charges.", "by_the_cell's_charge": {"+1": {"guest": 1.73, "atom_that_it_replaces": 0.97, "nearest_neighbours": [{"element": "P", "count": 4, "mean_charge": -1.06, "in_the_perfect_crystal": -0.97}]}, "0": {"guest": 1.65, "atom_that_it_replaces": 0.97, "nearest_neighbours": [{"element": "P", "count": 4, "mean_charge": -1.13, "in_the_perfect_crystal": -0.97}]}}}, "second_code": {"method": "Our DFT code repeated the stable states in r²SCAN+rVV10 as single points on VASP's structures and spins, with its own PAW files and its own energies of the elements. It then searched each for a lower electronic state, with the spin free and the atoms held. The structures, the band edges, any change in a larger supercell and any hydrogen-like estimate are taken from the first calculation, so those aren't checked.", "levels_above_valence_band": {"(+1/0)": {"VASP_eV": 0.26, "dft_eV": 0.24, "difference_as_percent_of_the_gap": -1.3}}, "formation_energy_from_the_elements_in_mid_gap": {"VASP_eV": -0.7, "dft_eV": -0.71, "difference_as_percent": -1.1}, "search_by_charge": {"+1": "It found no state more than 0.05 eV lower.", "0": "It found no state more than 0.05 eV lower."}}, "g0w0": {"method": "Our DFT code ran G₀W₀ from r²SCAN, without spin–orbit coupling, on the host's own cell, with a k-mesh of 4×4×4, and on the defect's closed shells, with the supercell's 54 sites and one k-point. A closed shell's quasiparticle gives the level with the atoms held, and our own code corrects that for the cell's size, taking its charge as a point. VASP's energy of the relaxation that follows is added where an electron leaves, and subtracted where one arrives. A level that takes several electrons at once is the mean of its steps. These levels weren't converged in the cell's size or checked against measurements, and a d or f level can depend strongly on the functional from which G₀W₀ starts.", "host's_gap_eV": 1.41, "levels": {"(+1/0)": {"r²SCAN+rVV10's_level_as_percent_of_HSE06's_gap": 18, "doubt": "Our DFT code warned of this quasiparticle, or it mixes several of r²SCAN's orbitals.", "G₀W₀'s_level_above_its_valence_band_eV": 0.39, "as_percent_of_its_gap": 28, "steps": [{"from_charge": 1, "to_charge": 0, "change_in_a_larger_supercell_eV": -0.04}]}}}}, "HSE06": {"method": {"name": "HSE06 supercell at one k-point, with the atoms relaxed from where r²SCAN+rVV10 left them after a search in PBEsol, and corrected for its size, with r²SCAN+rVV10's changes of energy in a larger supercell of 128 atoms at four k-points", "program": "Our DFT code, after the semilocal runs in VASP 6.6.1, with our own scripts for the search, the relaxations and the size correction", "known_error": "Levels of a 4f shell weren't checked against measurement. In r²SCAN, Eu's lay 1.1 and 2.9 eV nearer the valence band, in two crystals, than an empirical model of spectra puts them."}, "values": {"host_band_gap_eV": 1.42, "stable_charges": [0], "transition_levels": []}}, "DD-RSH-CAM": {"method": {"name": "DD-RSH-CAM supercell at one k-point, with the atoms relaxed from where r²SCAN+rVV10 left them after a search in PBEsol, and corrected for its size, with r²SCAN+rVV10's changes of energy in a larger supercell of 128 atoms at four k-points", "program": "Our DFT code, after the semilocal runs in VASP 6.6.1, with our own scripts for the search, the relaxations and the size correction", "known_error": "Levels of a 4f shell weren't checked against measurement. In r²SCAN, Eu's lay 1.1 and 2.9 eV nearer the valence band, in two crystals, than an empirical model of spectra puts them."}, "values": {"host_band_gap_eV": 1.45, "stable_charges": [0], "transition_levels": []}}}, "formation_energy_from_the_elements_in_mid_gap": {"about": "The guest comes from its element at 0 K, and any atom that it replaces returns to its own, so no compound limits their chemical potentials. The Fermi level is in the middle of HSE06's gap, and each method has its own lowest charge there. The elements have r²SCAN's structures and magnetic orders in each method, but for weak moments and moves worth under 0.05 eV, and any change that r²SCAN found in a larger supercell is added in each. Unless it's noted otherwise, the r²SCAN and rev-vdW-DF2 values are VASP's, shifted by our DFT code's difference from it on single points in r²SCAN. The HSE06 value comes from the same code and supercells as its levels, with no dispersion forces. The rev-vdW-DF2 value comes from single points in VASP on r²SCAN's structures and spins, at each charge within 0.5 eV of the lowest in r²SCAN. HSE06's and rev-vdW-DF2's formation energies haven't been checked against measurements. HSE06's value rests on elemental Ce, and a hybrid is poorly suited to a metal with partly filled d bands.", "r²SCAN+rVV10": {"program": "VASP, shifted towards our DFT code", "charge": 0, "energy_eV": -0.71}, "HSE06": {"program": "our DFT code", "charge": 0, "energy_eV": -1.64, "by_charge_with_fermi_level_at_valence_band_top_eV": {"0": -1.64}}, "rev-vdW-DF2": {"program": "VASP, shifted towards our DFT code", "charge": 0, "energy_eV": -0.26}, "agreement": {"on_the_sign": "they agree", "spread_eV": 1.38, "spread_as_percent_of_the_mean_size": 159}}, "explaining_quantities": {"about": "These are for the first supercell, and the charges that came out stable, except those whose energy is only an estimate. Each functional relaxes from the last one's structure, and stops once it's predicted to gain under 8 meV more (16 in r²SCAN, after its first step), so distances may be a few hundredths of an Å off its own minimum, or still the last one's. One k-point can split bonds that should be equal, by as much as 6% for a soft centre in a narrow gap, and so a splitting of that size doesn't show a real distortion. A guest's move off its site may be false too. Orbitals are Kohn–Sham ones at the supercell's one k-point, which misses the band edges, and count from that functional's own valence-band top with no correction for the cell's charge, so they aren't transition levels. The nearest atoms needn't all be bonded.", "host_band_edges_on_r²SCAN+rVV10's_structure_with_the_mean_potentials_aligned": {"r²SCAN+rVV10": {"valence_band_top_eV": 0.0, "conduction_band_bottom_eV": 1.06}, "HSE06": {"valence_band_top_eV": -0.24, "conduction_band_bottom_eV": 1.18}}, "host_static_permittivity_in_r²SCAN_principal_values": [12.5, 12.5, 12.5], "r²SCAN+rVV10": {"moments_and_shares": "within VASP's atomic spheres", "nearest_atoms_of_the_replaced_atom_Å": {"P": [2.54, 2.55, 2.55, 2.55]}, "by_charge": {"+1": {"nearest_atoms_Å": {"P": [2.68, 2.68, 2.69, 2.87]}, "guest_off_its_site_Å": 0.67, "largest_move_of_a_host_atom_Å": 0.34, "the_cell's_moment_μB": 0, "highest_filled_orbital": {"eV": -0.18, "percent_on_the_guest": 8}, "lowest_empty_orbital": {"eV": 0.35, "percent_on_the_guest": 99}}, "0": {"nearest_atoms_Å": {"P": [2.72, 2.72, 2.75, 2.81]}, "guest_off_its_site_Å": 0.39, "largest_move_of_a_host_atom_Å": 0.34, "the_cell's_moment_μB": 1, "moment_on_the_guest_μB": 0.94, "highest_filled_orbital": {"eV": 0.76, "percent_on_the_guest": 97}, "lowest_empty_orbital": {"eV": 1.7, "percent_on_the_guest": 95}}}}, "HSE06": {"moments_and_shares": "Hirshfeld's and Voronoi's, in our DFT code", "nearest_atoms_of_the_replaced_atom_Å": {"P": [2.54, 2.55, 2.55, 2.55]}, "by_charge": {"0": {"nearest_atoms_Å": {"P": [2.74, 2.73, 2.76, 2.81]}, "guest_off_its_site_Å": 0.34, "largest_move_of_a_host_atom_Å": 0.34, "the_cell's_moment_μB": 1, "moment_on_the_guest_μB": 1.01, "highest_filled_orbital": {"eV": -0.19, "percent_on_the_guest": 3}, "lowest_empty_orbital": {"eV": 2.55, "percent_on_the_guest": 3}}}}, "DD-RSH-CAM": {"moments_and_shares": "Hirshfeld's and Voronoi's, in our DFT code", "nearest_atoms_of_the_replaced_atom_Å": {"P": [2.54, 2.55, 2.55, 2.55]}, "by_charge": {"0": {"no_atom_moved_in_this_functional": true, "nearest_atoms_Å": {"P": [2.72, 2.72, 2.75, 2.81]}, "guest_off_its_site_Å": 0.39, "largest_move_of_a_host_atom_Å": 0.34, "the_cell's_moment_μB": 1, "moment_on_the_guest_μB": 1.01, "highest_filled_orbital": {"eV": -0.18, "percent_on_the_guest": 3}, "lowest_empty_orbital": {"eV": 2.65, "percent_on_the_guest": 2}}}}}, "structure": {"host": {"relaxed_in": "r²SCAN+rVV10", "relaxed_by": "our DFT code", "cell": {"a": 5.886}, "sites": [["In", "4a", 0, 0, 0], ["P", "4c", 0.25, 0.25, 0.25]], "starting_structure": "a measured one from the Crystallography Open Database"}, "defect_in_r²SCAN+rVV10": {"supercell_vectors_Å": [[-8.829, 0.0, 8.829], [0.0, 8.829, 8.829], [-8.829, 8.829, 0.0]], "the_16_nearest_atoms_from_the_guest_by_charge_Å": {"+1": [["P", 2.03, -1.16, -1.29], ["P", -1.29, -1.17, 2.03], ["P", -1.2, 2.08, -1.21], ["P", 1.61, 1.76, 1.6], ["In", -2.71, -2.56, 0.39], ["In", 0.4, -2.56, -2.71], ["In", -2.68, 0.54, -2.68], ["P", -1.08, -3.89, -1.09], ["In", 0.37, -2.54, 3.37], ["In", 3.38, -2.54, 0.37], ["P", -4.03, -0.97, -1.1], ["P", -1.09, -0.97, -4.04], ["In", -2.66, 0.51, 3.36], ["In", 3.37, 0.51, -2.66], ["In", -2.63, 3.47, 0.37], ["In", 0.38, 3.47, -2.64]], "0": [["P", 1.51, -1.34, -1.83], ["P", -1.83, -1.34, 1.51], ["P", 1.4, 1.91, 1.39], ["P", -1.56, 1.75, -1.55], ["In", 2.87, -2.68, -0.17], ["In", -0.17, -2.68, 2.88], ["In", 2.83, 0.37, 2.83], ["In", -0.15, -2.67, -3.16], ["In", -3.16, -2.67, -0.15], ["In", 2.83, 0.34, -3.14], ["In", -3.14, 0.34, 2.84], ["In", -0.16, 3.29, 2.8], ["In", -3.05, 0.34, -3.05], ["In", 2.8, 3.29, -0.16], ["In", -0.14, 3.23, -3.04], ["In", -3.04, 3.23, -0.13]]}}}, "notes": {"on all the methods": ["Charges from +1 to −1 were calculated, in a supercell of 54 atoms whose images lie 12.5 Å apart. There, at one mean-value k-point, away from Γ, VASP relaxed 40 defect structures with PBEsol, and then, with r²SCAN+rVV10, the best at each charge that the defect held. A relaxation stops, often at its first step in the second functional, once it is predicted to gain under 4 meV more in the first or 8 meV in the second (16 after its first step), and that gain is counted. One that runs out of steps may have up to 50 meV left. The size correction (after Kumagai and Oba) uses a static permittivity of 12.5. Of the structures in PBEsol, 24 began from random distortions, at charges of +1 and 0. Where PBEsol left other forms near the best there, the lowest few were relaxed in r²SCAN+rVV10 too. Last, three in PBEsol began from the best structure of a nearby charge. That stage found no clearly lower state that is counted. Since the first supercell's size can decide between close structures, four more of them, at charges of +1 and 0, were relaxed in r²SCAN+rVV10 in a larger one too. No clearly lower state came of that.", "Only the nearest neighbours are listed, so longer bonds may be left out.", "Every value leaves out spin–orbit coupling, which in r²SCAN+rVV10 narrows the host's gap by 0.03 eV (3%).", "The host was relaxed with its symmetry kept. On a coarser k-mesh that both codes took, VASP's gap with the supercell's PAW files differs from our DFT code's in HSE06 by −0.004 eV (−0.2%), and in DD-RSH-CAM by −0.016 eV (−1.1%).", "DD-RSH-CAM's share of exact exchange comes from the electronic permittivity in r²SCAN, and wasn't made self-consistent. Fitted to the screening in the random-phase approximation on r²SCAN's bands, its inverse range is 1.20 Å⁻¹.", "The search can still miss a lower structure. In 91 settled defects of a random sample, twelve further random starting structures at each charge that they held lowered the least energy at some Fermi level by over 0.1 eV in 11, in r²SCAN's first supercell. The median of those falls was 0.4 eV (17% of the gap), and the largest 1.9 eV. Counting unstable charges too, 27 of 424 states fell by over 0.1 eV. This record's values include no such further random structures.", "To scale any error here, 0.1 eV is 7.1% of this crystal's gap in HSE06. The tests and other runs of ours that the methods' notes cite mostly used earlier builds of the programs."], "on r²SCAN+rVV10": ["Aligned by the mean electrostatic potential, HSE06's valence-band top lies 0.24 eV below r²SCAN+rVV10's, and its conduction-band bottom 0.12 eV above r²SCAN+rVV10's, whose gap is 1.06 eV with the supercell's settings. Unless it is said below, a deep level stays put while those edges move, so its depth changes by that edge's shift.", "With r²SCAN+rVV10, VASP also relaxed the states that are stable or nearly so in a larger supercell, of 128 atoms whose images lie 16.6 Å apart, and corrected them likewise. That changed their energies by +0.03 eV at +1 and 0.00 eV at 0. In that cell they and the perfect crystal were last relaxed with four k-points in place of one, which by itself changed their energies by up to 0.01 eV. The results include those changes, while the structures and the relaxation that follows a capture are the first cell's. Any other charge takes the change of the nearest one that was repeated. Counting from the valence-band top, the first cell alone gave (+1/0) at 0.29 eV.", "At a charge of +1, it has 4 P at 2.68 to 2.87 Å, where In had 4 P at 2.55 Å, and lies 0.7 Å off the site. At a charge of 0, with one unpaired electron and 95% of the atoms' spin on one Ce, it has 4 P at 2.72 to 2.81 Å, where In had 4 P at 2.55 Å, and lies 0.4 Å off the site.", "The atoms then move, by 5.3 amu^½ Å in mass-weighted distance, and give 0.22 eV to phonons. Of that relaxation, 0.04 eV is the correction for the cell's size, mostly for the ions' polarisation beyond it. The motion and its forces are only those within the cell. By the forces that set off that motion, the phonons' mean energy is 24 meV. Any error in HSE06's gap passes into these energies. This isn't the light of a transition within Ce's own d or f shells, which wasn't calculated. In our tests of an earlier version of this method in GaN, emission peaks were 0.15 to 0.9 eV too low, or 4 to 26% of its gap. In r²SCAN+rVV10 a larger supercell with four k-points makes the relaxation energy 32% lower. If the defect's level is nearly degenerate, those four can hide a real Jahn–Teller distortion, and that cell's value may itself be too low. Neither cell's value is known to be right. This capture's own is the first cell's, so it and the distance, Huang–Rhys factor, barrier and emission that go with it can't be trusted. The zero-phonon line doesn't depend on it.", "Where Ce has a partly filled d or f shell, its levels are less sure, since r²SCAN misplaces such a shell. Spin–orbit coupling is left out, though it is strong in the f shell of Ce.", "The chemical potentials rest on energies at 0 K in r²SCAN+rVV10, by our DFT code, of the elements, the host and any competing phases, each relaxed within its symmetry and searched for lower magnetic states in small cells. Those phases were picked from lists of known and predicted crystals by earlier calculations and learned potentials' estimates, so one may have been missed. Unmeasured cells that seem to be only the host with a little of the guest weren't counted.", "The formation energy depends only on the difference between the two chemical potentials, and other pairs may give the same."], "on HSE06": ["Our DFT code then relaxed the perfect cell and three of the defect's structures in HSE06, on the same lattice but without dispersion forces. The perfect cell's atoms hardly moved. The valence-band top is the perfect cell's highest level, moved by HSE06's step from its k-point to the true top, and the gap of 1.4 eV is HSE06's by our DFT code.", "At each structure's end our DFT code searched for a lower electronic state, with the net spin free. The atoms were held in that search, so it can miss a state that is lower only once they have moved. For the states that count it found none more than 0.03 eV lower.", "With r²SCAN+rVV10, VASP also relaxed the states that are stable or nearly so in a larger supercell, of 128 atoms whose images lie 16.6 Å apart, and corrected them likewise. That changed their energies by +0.03 eV at +1 and 0.00 eV at 0. In that cell they and the perfect crystal were last relaxed with four k-points in place of one, which by itself changed their energies by up to 0.01 eV. HSE06 wasn't run in that cell, and its energies at those charges are given the same changes. Any other charge takes the change of the nearest one that was repeated.", "The defect is neutral at every Fermi level, with no level found in the gap. No positive state was found to be stable in the gap (though the crossing (+1/0) lies only 0.34 eV inside the valence band). No negative state was found to be stable in the gap.", "Counting from the valence-band top, the study from r²SCAN+rVV10's energies, in the same gap, has (+1/0) at 0.26 eV.", "At a charge of 0, with one unpaired electron and 99% of the atoms' spin on one Ce, it has 4 P at 2.73 to 2.81 Å, where In had 4 P at 2.55 Å, and lies 0.3 Å off the site.", "In HSE06 some of the charge is in a band at a charge of −1, so that state is left out.", "The defect's own relaxation in HSE06 gained 0.14 eV at +1 and 0.01 eV at 0.", "Where Ce has a partly filled d or f shell, its levels are less sure, since its starting structures and spins come from semilocal functionals, and a hybrid too can misplace such a shell. Spin–orbit coupling is left out, though it is strong in the f shell of Ce."], "on DD-RSH-CAM": ["Our DFT code then relaxed the perfect cell and three of the defect's structures in DD-RSH-CAM, on the same lattice but without dispersion forces. The perfect cell's atoms hardly moved. The valence-band top is the perfect cell's highest level, moved by DD-RSH-CAM's step from its k-point to the true top, and the gap of 1.5 eV is DD-RSH-CAM's by our DFT code. DD-RSH-CAM's share of exact exchange falls from 100% at short range to 10% at long range, which is the inverse of the crystal's electronic permittivity, and is half way between at 0.4 Å.", "At each structure's end our DFT code searched for a lower electronic state, with the net spin free. The atoms were held in that search, so it can miss a state that is lower only once they have moved. For the states that count it found none more than 0.03 eV lower.", "With r²SCAN+rVV10, VASP also relaxed the states that are stable or nearly so in a larger supercell, of 128 atoms whose images lie 16.6 Å apart, and corrected them likewise. That changed their energies by +0.03 eV at +1 and 0.00 eV at 0. In that cell they and the perfect crystal were last relaxed with four k-points in place of one, which by itself changed their energies by up to 0.01 eV. DD-RSH-CAM wasn't run in that cell, and its energies at those charges are given the same changes. Any other charge takes the change of the nearest one that was repeated.", "The defect is neutral at every Fermi level, with no level found in the gap. No positive state was found to be stable in the gap (though the crossing (+1/0) lies only 0.33 eV inside the valence band). No negative state was found to be stable in the gap.", "Counting from the valence-band top, the study from r²SCAN+rVV10's energies, in HSE06's gap of 1.4 eV, has (+1/0) at 0.26 eV.", "At a charge of 0, with one unpaired electron and 98% of the atoms' spin on one Ce, it has 4 P at 2.72 to 2.81 Å, where In had 4 P at 2.55 Å, and lies 0.4 Å off the site.", "In DD-RSH-CAM some of the charge is in a band at a charge of −1, so that state is left out.", "The defect's own relaxation in DD-RSH-CAM gained 0.25 eV at +1 and 0.00 eV at 0.", "Where Ce has a partly filled d or f shell, its levels are less sure, since its starting structures and spins come from semilocal functionals, and a hybrid too can misplace such a shell. Spin–orbit coupling is left out, though it is strong in the f shell of Ce."]}, "run_times": ["HSE06 single point, with a search for lower states, in our DFT code (54 atoms): 141 s on 8 vCPUs (AMD EPYC).", "HSE06 relaxation, with a search for lower states, in our DFT code, 4 runs (54 atoms): 51 to 1,470 s each on 8 vCPUs (AMD EPYC, Intel Xeon).", "HSE06 band edges of the host in our DFT code (2 atoms): 5 s on 16 vCPUs (AMD EPYC).", "DD-RSH-CAM single point, with a search for lower states, in our DFT code (54 atoms): 185 s on 8 vCPUs (AMD EPYC).", "DD-RSH-CAM relaxation, with a search for lower states, in our DFT code, 5 runs (54 atoms): 76 to 2,868 s each on 8 vCPUs (AMD EPYC).", "DD-RSH-CAM band edges of the host in our DFT code (2 atoms): 6 s on 16 vCPUs (AMD EPYC).", "HSE06 single point of a reference in our DFT code, 2 runs (1 atoms): 15 s each on 8 vCPUs (AMD EPYC).", "r²SCAN+rVV10 single point, with a search for lower states, in our DFT code, 3 runs (54 atoms): 41 to 131 s each on 8 vCPUs (AMD EPYC, Intel Xeon).", "r²SCAN+rVV10 single point of a reference in our DFT code, 2 runs (1 atoms): 3 to 8 s each on 8 vCPUs (AMD EPYC, Intel Xeon).", "G₀W₀ of the host in our DFT code (2 atoms): 5 s on 16 vCPUs (AMD EPYC).", "G₀W₀ of a doped supercell in our DFT code (54 atoms): 59 s on 16 vCPUs (AMD EPYC)."]}